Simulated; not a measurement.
{"series": "on several surfaces: first Sn(OMe)₄ monomer binds at X–H and loses OMe as MeOH; and in this step H₂O replaces the grafted group's OMe with OH, releasing MeOH", "what_changes": "the surface", "about": "These values are gathered from the members' own records, and the series may have further members that aren't given here. A pair of members is compared in the methods that have both. The methods disagree on it if two put it in opposite orders, each by more than any stated margin, and it's otherwise too close to tell if one is within that margin. Signs are counted likewise. A percentage is null where the mean size is within the margin. Agreement between methods doesn't show that they're right.", "quantities": [{"quantity": "the barrier from the lowest earlier minimum on the surface to the saddle, in eV", "methods_and_checks": ["Plane-wave PAW DFT on slabs in VASP 6.6.1, with no zero-point terms. A learned potential proposed the structures, r²SCAN+rVV10 converged them, and any other method is a single point on those. This sort of step missed our check against measurements. Against 4 measured apparent activation energies, of silanes with silica's OH and of water with Al–CH₃, with zero-point terms added, r²SCAN+rVV10 was off by 0.27 eV on average (31% of their mean size), and too low in 2. On the same structures the error was 0.26 eV (30%) in HSE06-D3(BJ), 0.28 eV (33%) in rev-vdW-DF2, 0.48 eV (56%) in RPBE. Of 5 differences over 0.3 eV between those cases, r²SCAN+rVV10 had the right sign in 3, and was off by 0.45 eV (55%) on average. One reference was measured in supercritical CO₂, and one is our slope through two measured rates. No barrier of a metal precursor, or on a nitride, was checked. As a rough test of energies, one molecule's ligand exchanges in r²SCAN+rVV10 released this share of a whole cycle's measured heat, which includes the film's condensation: 72% for Al₂O₃. These checks, and any counts of repeated searches, are from calculations in our DFT code, another code. On our DFT code's structures for 81 cases, VASP's barriers and energies differed from that code's by a mean 0.016 eV in r²SCAN+rVV10 (1.4% of their mean size), by 0.009 eV or less in HSE06-D3(BJ) and RPBE (under 1%), and by 0.031 eV in rev-vdW-DF2 (3%). In the 38 quickest of 64 cases that were repeated whole, r²SCAN+rVV10's values differed by a median 0.013 eV (1%). But three of those searches ended with another path or site, and had values up to fourfold, or 1.5 eV, apart. RPBE has no dispersion term, so can put a state that dispersion binds, as it does a large adsorbed molecule, far too high. The methods' agreement is therefore also counted without it."], "members": [{"member": "hydroxylated rutile SnO₂(110), with 4.7 terminal OH and 4.7 bridging OH per nm²", "note": "Its own record lists a doubt. It counts from a metastable form of the surface, which other members may not.", "r²SCAN+rVV10": 0.36, "HSE06-D3(BJ)": 0.49, "rev-vdW-DF2": 0.35, "RPBE": 0.51}, {"member": "α-cristobalite SiO₂(101) with 4.9 single silanols per nm²", "r²SCAN+rVV10": 0.35, "HSE06-D3(BJ)": 0.43, "rev-vdW-DF2": 0.38, "RPBE": 0.42}], "agreement": {"margin": 0.03, "all methods but RPBE": {"on_each_member's_sign": {"agree": 2, "disagree": 0}, "on_each_pair's_order": {"agree": 0, "disagree": 0, "too_close_to_tell": 1}}, "all methods": {"on_each_member's_sign": {"agree": 2, "disagree": 0}, "on_each_pair's_order": {"agree": 0, "disagree": 0, "too_close_to_tell": 1}}, "HSE06-D3(BJ) against r²SCAN+rVV10": {"on_each_member's_sign": {"agree": 2, "disagree": 0}, "on_each_pair's_order": {"agree": 0, "disagree": 0, "too_close_to_tell": 1}, "mean_difference": 0.105, "mean_absolute_difference_as_percent_of_the_mean_size": 29.6, "mean_absolute_difference_in_changes_between_members_as_percent_of_their_mean_size": null}, "rev-vdW-DF2 against r²SCAN+rVV10": {"on_each_member's_sign": {"agree": 2, "disagree": 0}, "on_each_pair's_order": {"agree": 0, "disagree": 0, "too_close_to_tell": 1}, "mean_difference": 0.01, "mean_absolute_difference_as_percent_of_the_mean_size": 5.6, "mean_absolute_difference_in_changes_between_members_as_percent_of_their_mean_size": null}, "RPBE against r²SCAN+rVV10": {"on_each_member's_sign": {"agree": 2, "disagree": 0}, "on_each_pair's_order": {"agree": 0, "disagree": 0, "too_close_to_tell": 1}, "mean_difference": 0.11, "mean_absolute_difference_as_percent_of_the_mean_size": 31.0, "mean_absolute_difference_in_changes_between_members_as_percent_of_their_mean_size": null}}}, {"quantity": "the largest rise on the whole way from the reactants to the products, any desorption included, in eV", "methods_and_checks": ["Plane-wave PAW DFT on slabs in VASP 6.6.1, with no zero-point terms. A learned potential proposed the structures, r²SCAN+rVV10 converged them, and any other method is a single point on those. This sort of step missed our check against measurements. Against 4 measured apparent activation energies, of silanes with silica's OH and of water with Al–CH₃, with zero-point terms added, r²SCAN+rVV10 was off by 0.27 eV on average (31% of their mean size), and too low in 2. On the same structures the error was 0.26 eV (30%) in HSE06-D3(BJ), 0.28 eV (33%) in rev-vdW-DF2, 0.48 eV (56%) in RPBE. Of 5 differences over 0.3 eV between those cases, r²SCAN+rVV10 had the right sign in 3, and was off by 0.45 eV (55%) on average. One reference was measured in supercritical CO₂, and one is our slope through two measured rates. No barrier of a metal precursor, or on a nitride, was checked. As a rough test of energies, one molecule's ligand exchanges in r²SCAN+rVV10 released this share of a whole cycle's measured heat, which includes the film's condensation: 72% for Al₂O₃. These checks, and any counts of repeated searches, are from calculations in our DFT code, another code. On our DFT code's structures for 81 cases, VASP's barriers and energies differed from that code's by a mean 0.016 eV in r²SCAN+rVV10 (1.4% of their mean size), by 0.009 eV or less in HSE06-D3(BJ) and RPBE (under 1%), and by 0.031 eV in rev-vdW-DF2 (3%). In the 38 quickest of 64 cases that were repeated whole, r²SCAN+rVV10's values differed by a median 0.013 eV (1%). But three of those searches ended with another path or site, and had values up to fourfold, or 1.5 eV, apart. RPBE has no dispersion term, so can put a state that dispersion binds, as it does a large adsorbed molecule, far too high. The methods' agreement is therefore also counted without it."], "members": [{"member": "hydroxylated rutile SnO₂(110), with 4.7 terminal OH and 4.7 bridging OH per nm²", "note": "Its own record lists a doubt. It counts from a metastable form of the surface, which other members may not.", "r²SCAN+rVV10": 0.85, "HSE06-D3(BJ)": 0.81, "rev-vdW-DF2": 0.75, "RPBE": 0.51}, {"member": "α-cristobalite SiO₂(101) with 4.9 single silanols per nm²", "r²SCAN+rVV10": 1.04, "HSE06-D3(BJ)": 0.95, "rev-vdW-DF2": 0.98, "RPBE": 0.42}], "agreement": {"margin": 0.03, "all methods but RPBE": {"on_each_member's_sign": {"agree": 2, "disagree": 0}, "on_each_pair's_order": {"agree": 1, "disagree": 0}}, "all methods": {"on_each_member's_sign": {"agree": 2, "disagree": 0}, "on_each_pair's_order": {"agree": 0, "disagree": 1}}, "HSE06-D3(BJ) against r²SCAN+rVV10": {"on_each_member's_sign": {"agree": 2, "disagree": 0}, "on_each_pair's_order": {"agree": 1, "disagree": 0}, "mean_difference": -0.065, "mean_absolute_difference_as_percent_of_the_mean_size": 6.9, "mean_absolute_difference_in_changes_between_members_as_percent_of_their_mean_size": 26.3}, "rev-vdW-DF2 against r²SCAN+rVV10": {"on_each_member's_sign": {"agree": 2, "disagree": 0}, "on_each_pair's_order": {"agree": 1, "disagree": 0}, "mean_difference": -0.08, "mean_absolute_difference_as_percent_of_the_mean_size": 8.5, "mean_absolute_difference_in_changes_between_members_as_percent_of_their_mean_size": 21.1}, "RPBE against r²SCAN+rVV10": {"on_each_member's_sign": {"agree": 2, "disagree": 0}, "on_each_pair's_order": {"agree": 0, "disagree": 1}, "mean_difference": -0.48, "mean_absolute_difference_as_percent_of_the_mean_size": 50.8, "mean_absolute_difference_in_changes_between_members_as_percent_of_their_mean_size": 147.4}}}, {"quantity": "the saddle's energy from the gas, in eV", "methods_and_checks": ["Plane-wave PAW DFT on slabs in VASP 6.6.1, with no zero-point terms. A learned potential proposed the structures, r²SCAN+rVV10 converged them, and any other method is a single point on those. This sort of step missed our check against measurements. Against 4 measured apparent activation energies, of silanes with silica's OH and of water with Al–CH₃, with zero-point terms added, r²SCAN+rVV10 was off by 0.27 eV on average (31% of their mean size), and too low in 2. On the same structures the error was 0.26 eV (30%) in HSE06-D3(BJ), 0.28 eV (33%) in rev-vdW-DF2, 0.48 eV (56%) in RPBE. Of 5 differences over 0.3 eV between those cases, r²SCAN+rVV10 had the right sign in 3, and was off by 0.45 eV (55%) on average. One reference was measured in supercritical CO₂, and one is our slope through two measured rates. No barrier of a metal precursor, or on a nitride, was checked. As a rough test of energies, one molecule's ligand exchanges in r²SCAN+rVV10 released this share of a whole cycle's measured heat, which includes the film's condensation: 72% for Al₂O₃. These checks, and any counts of repeated searches, are from calculations in our DFT code, another code. On our DFT code's structures for 81 cases, VASP's barriers and energies differed from that code's by a mean 0.016 eV in r²SCAN+rVV10 (1.4% of their mean size), by 0.009 eV or less in HSE06-D3(BJ) and RPBE (under 1%), and by 0.031 eV in rev-vdW-DF2 (3%). In the 38 quickest of 64 cases that were repeated whole, r²SCAN+rVV10's values differed by a median 0.013 eV (1%). But three of those searches ended with another path or site, and had values up to fourfold, or 1.5 eV, apart. RPBE has no dispersion term, so can put a state that dispersion binds, as it does a large adsorbed molecule, far too high. The methods' agreement is therefore also counted without it."], "members": [{"member": "hydroxylated rutile SnO₂(110), with 4.7 terminal OH and 4.7 bridging OH per nm²", "note": "Its own record lists a doubt. It counts from a metastable form of the surface, which other members may not.", "r²SCAN+rVV10": -0.42, "HSE06-D3(BJ)": -0.27, "rev-vdW-DF2": -0.32, "RPBE": 0.22}, {"member": "α-cristobalite SiO₂(101) with 4.9 single silanols per nm²", "r²SCAN+rVV10": -0.63, "HSE06-D3(BJ)": -0.44, "rev-vdW-DF2": -0.51, "RPBE": 0.09}], "agreement": {"margin": 0.03, "all methods but RPBE": {"on_each_member's_sign": {"agree": 2, "disagree": 0}, "on_each_pair's_order": {"agree": 1, "disagree": 0}}, "all methods": {"on_each_member's_sign": {"agree": 0, "disagree": 2}, "on_each_pair's_order": {"agree": 1, "disagree": 0}}, "HSE06-D3(BJ) against r²SCAN+rVV10": {"on_each_member's_sign": {"agree": 2, "disagree": 0}, "on_each_pair's_order": {"agree": 1, "disagree": 0}, "mean_difference": 0.17, "mean_absolute_difference_as_percent_of_the_mean_size": 32.4, "mean_absolute_difference_in_changes_between_members_as_percent_of_their_mean_size": 19.0}, "rev-vdW-DF2 against r²SCAN+rVV10": {"on_each_member's_sign": {"agree": 2, "disagree": 0}, "on_each_pair's_order": {"agree": 1, "disagree": 0}, "mean_difference": 0.11, "mean_absolute_difference_as_percent_of_the_mean_size": 21.0, "mean_absolute_difference_in_changes_between_members_as_percent_of_their_mean_size": 9.5}, "RPBE against r²SCAN+rVV10": {"on_each_member's_sign": {"agree": 0, "disagree": 2}, "on_each_pair's_order": {"agree": 1, "disagree": 0}, "mean_difference": 0.68, "mean_absolute_difference_as_percent_of_the_mean_size": 129.5, "mean_absolute_difference_in_changes_between_members_as_percent_of_their_mean_size": 38.1}}}, {"quantity": "the adsorption energy, in eV", "methods_and_checks": ["Plane-wave PAW DFT on slabs in VASP 6.6.1, with no zero-point terms. A learned potential proposed the structures, r²SCAN+rVV10 converged them, and any other method is a single point on those. This sort of step missed our check against measurements. Against 4 measured apparent activation energies, of silanes with silica's OH and of water with Al–CH₃, with zero-point terms added, r²SCAN+rVV10 was off by 0.27 eV on average (31% of their mean size), and too low in 2. On the same structures the error was 0.26 eV (30%) in HSE06-D3(BJ), 0.28 eV (33%) in rev-vdW-DF2, 0.48 eV (56%) in RPBE. Of 5 differences over 0.3 eV between those cases, r²SCAN+rVV10 had the right sign in 3, and was off by 0.45 eV (55%) on average. One reference was measured in supercritical CO₂, and one is our slope through two measured rates. No barrier of a metal precursor, or on a nitride, was checked. As a rough test of energies, one molecule's ligand exchanges in r²SCAN+rVV10 released this share of a whole cycle's measured heat, which includes the film's condensation: 72% for Al₂O₃. These checks, and any counts of repeated searches, are from calculations in our DFT code, another code. On our DFT code's structures for 81 cases, VASP's barriers and energies differed from that code's by a mean 0.016 eV in r²SCAN+rVV10 (1.4% of their mean size), by 0.009 eV or less in HSE06-D3(BJ) and RPBE (under 1%), and by 0.031 eV in rev-vdW-DF2 (3%). In the 38 quickest of 64 cases that were repeated whole, r²SCAN+rVV10's values differed by a median 0.013 eV (1%). But three of those searches ended with another path or site, and had values up to fourfold, or 1.5 eV, apart. RPBE has no dispersion term, so can put a state that dispersion binds, as it does a large adsorbed molecule, far too high. The methods' agreement is therefore also counted without it."], "members": [{"member": "hydroxylated rutile SnO₂(110), with 4.7 terminal OH and 4.7 bridging OH per nm²", "note": "Its own record lists a doubt. It counts from a metastable form of the surface, which other members may not.", "r²SCAN+rVV10": -0.79, "HSE06-D3(BJ)": -0.76, "rev-vdW-DF2": -0.67, "RPBE": -0.29}, {"member": "α-cristobalite SiO₂(101) with 4.9 single silanols per nm²", "r²SCAN+rVV10": -0.98, "HSE06-D3(BJ)": -0.87, "rev-vdW-DF2": -0.89, "RPBE": -0.33}], "agreement": {"margin": 0.03, "all methods but RPBE": {"on_each_member's_sign": {"agree": 2, "disagree": 0}, "on_each_pair's_order": {"agree": 1, "disagree": 0}}, "all methods": {"on_each_member's_sign": {"agree": 2, "disagree": 0}, "on_each_pair's_order": {"agree": 1, "disagree": 0}}, "HSE06-D3(BJ) against r²SCAN+rVV10": {"on_each_member's_sign": {"agree": 2, "disagree": 0}, "on_each_pair's_order": {"agree": 1, "disagree": 0}, "mean_difference": 0.07, "mean_absolute_difference_as_percent_of_the_mean_size": 7.9, "mean_absolute_difference_in_changes_between_members_as_percent_of_their_mean_size": 42.1}, "rev-vdW-DF2 against r²SCAN+rVV10": {"on_each_member's_sign": {"agree": 2, "disagree": 0}, "on_each_pair's_order": {"agree": 1, "disagree": 0}, "mean_difference": 0.105, "mean_absolute_difference_as_percent_of_the_mean_size": 11.9, "mean_absolute_difference_in_changes_between_members_as_percent_of_their_mean_size": 15.8}, "RPBE against r²SCAN+rVV10": {"on_each_member's_sign": {"agree": 2, "disagree": 0}, "on_each_pair's_order": {"agree": 1, "disagree": 0}, "mean_difference": 0.575, "mean_absolute_difference_as_percent_of_the_mean_size": 65.0, "mean_absolute_difference_in_changes_between_members_as_percent_of_their_mean_size": 78.9}}}, {"quantity": "the reaction energy, in eV", "methods_and_checks": ["Plane-wave PAW DFT on slabs in VASP 6.6.1, with no zero-point terms. A learned potential proposed the structures, r²SCAN+rVV10 converged them, and any other method is a single point on those. This sort of step missed our check against measurements. Against 4 measured apparent activation energies, of silanes with silica's OH and of water with Al–CH₃, with zero-point terms added, r²SCAN+rVV10 was off by 0.27 eV on average (31% of their mean size), and too low in 2. On the same structures the error was 0.26 eV (30%) in HSE06-D3(BJ), 0.28 eV (33%) in rev-vdW-DF2, 0.48 eV (56%) in RPBE. Of 5 differences over 0.3 eV between those cases, r²SCAN+rVV10 had the right sign in 3, and was off by 0.45 eV (55%) on average. One reference was measured in supercritical CO₂, and one is our slope through two measured rates. No barrier of a metal precursor, or on a nitride, was checked. As a rough test of energies, one molecule's ligand exchanges in r²SCAN+rVV10 released this share of a whole cycle's measured heat, which includes the film's condensation: 72% for Al₂O₃. These checks, and any counts of repeated searches, are from calculations in our DFT code, another code. On our DFT code's structures for 81 cases, VASP's barriers and energies differed from that code's by a mean 0.016 eV in r²SCAN+rVV10 (1.4% of their mean size), by 0.009 eV or less in HSE06-D3(BJ) and RPBE (under 1%), and by 0.031 eV in rev-vdW-DF2 (3%). In the 38 quickest of 64 cases that were repeated whole, r²SCAN+rVV10's values differed by a median 0.013 eV (1%). But three of those searches ended with another path or site, and had values up to fourfold, or 1.5 eV, apart. RPBE has no dispersion term, so can put a state that dispersion binds, as it does a large adsorbed molecule, far too high. The methods' agreement is therefore also counted without it."], "members": [{"member": "hydroxylated rutile SnO₂(110), with 4.7 terminal OH and 4.7 bridging OH per nm²", "note": "Its own record lists a doubt. It counts from a metastable form of the surface, which other members may not.", "r²SCAN+rVV10": -0.11, "HSE06-D3(BJ)": -0.15, "rev-vdW-DF2": -0.06, "RPBE": -0.18}, {"member": "α-cristobalite SiO₂(101) with 4.9 single silanols per nm²", "r²SCAN+rVV10": 0.01, "HSE06-D3(BJ)": -0.02, "rev-vdW-DF2": 0.01, "RPBE": -0.23}], "agreement": {"margin": 0.03, "all methods but RPBE": {"on_each_member's_sign": {"agree": 1, "disagree": 0, "too_close_to_tell": 1}, "on_each_pair's_order": {"agree": 1, "disagree": 0}}, "all methods": {"on_each_member's_sign": {"agree": 1, "disagree": 0, "too_close_to_tell": 1}, "on_each_pair's_order": {"agree": 0, "disagree": 1}}, "HSE06-D3(BJ) against r²SCAN+rVV10": {"on_each_member's_sign": {"agree": 1, "disagree": 0, "too_close_to_tell": 1}, "on_each_pair's_order": {"agree": 1, "disagree": 0}, "mean_difference": -0.035, "mean_absolute_difference_as_percent_of_the_mean_size": 58.3, "mean_absolute_difference_in_changes_between_members_as_percent_of_their_mean_size": 8.3}, "rev-vdW-DF2 against r²SCAN+rVV10": {"on_each_member's_sign": {"agree": 1, "disagree": 0, "too_close_to_tell": 1}, "on_each_pair's_order": {"agree": 1, "disagree": 0}, "mean_difference": 0.025, "mean_absolute_difference_as_percent_of_the_mean_size": 41.7, "mean_absolute_difference_in_changes_between_members_as_percent_of_their_mean_size": 41.7}, "RPBE against r²SCAN+rVV10": {"on_each_member's_sign": {"agree": 1, "disagree": 0, "too_close_to_tell": 1}, "on_each_pair's_order": {"agree": 0, "disagree": 1}, "mean_difference": -0.155, "mean_absolute_difference_as_percent_of_the_mean_size": 258.3, "mean_absolute_difference_in_changes_between_members_as_percent_of_their_mean_size": 141.7}}}]}